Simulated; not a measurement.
{"formula": "Gd2FeCoSi2", "space_group": "P-4m2", "property": "orbital make-up of the electronic states", "method": {"name": "r²SCAN, with Löwdin's projections of the states", "program": "our DFT code", "known_error": "In our tests on 61 crystals, our DFT code and VASP agreed within 0.05 eV on a centre and 1 point on a share nine times in ten, but another choice of orbitals often changes a share by 10 to 60% of itself, and typically moves a centre by 0.1 eV, or by 0.3 for an early metal's d and 0.7 for a metal's p."}, "notes": ["Our DFT code projects the states on free atoms' orbitals, made orthogonal by Löwdin's method, and our own script averages over energy, so counts and shares are approximate.", "A shell's centre is the mean energy of the middle 80% of its filled states, over all its element's atoms, and its marks are the means around their 10% and 90% points. Its count includes its share of the bonds, so a formally empty shell has one too.", "r²SCAN puts Gd's filled 4f states about 3 eV too high, and its empty ones too low.", "Energies are from the Fermi level, and states are counted down to −12 eV, or −17 for Gd 5d and Si 3p. A shell may have gaps between its marks, so its centre is a mean and needn't be a level. Weight in a distant band can pull a mark far out, and the centre too.", "Densities of states are of both spins, and are converged to about 5%, except beside narrow peaks and in dips. Those at the Fermi level are averaged over about 0.1 eV, so beside a steep edge they take in its tail.", "The rest of the states lies in shells that aren't named, such as most elements' outer s, or in no orbital, as between the atoms. Most metals' empty p shells aren't projected on, so their neighbours' counts and shares take in part of that weight.", "The d shell of Gd is wide enough to take in part of the neighbours' states, so its weight in the filled states and at the Fermi level can be too high.", "These states are calculated without spin–orbit coupling, which would split Gd 4f.", "The remaining notes are on the crystal's structure and ground state.", "r²SCAN puts the magnetic metals Cr, Fe and Co too low in energy beside many of their compounds, so one that has been made can seem unstable, most of all where that element is among its competing phases.", "r²SCAN can give a metal moments that are too large, or that the real one lacks, and can choose the wrong order."], "values": {"filled_shells": {"Gd 5d": {"electrons_per_atom": 2.3, "centre_eV": -2.14, "lower_mark_eV": -6.6, "upper_mark_eV": -0.2}, "Gd 4f": {"electrons_per_atom": 7.0, "centre_eV": -4.94, "lower_mark_eV": -5.0, "upper_mark_eV": -4.9}, "Fe 3d": {"electrons_per_atom": 6.9, "centre_eV": -1.95, "lower_mark_eV": -3.8, "upper_mark_eV": -0.5}, "Co 3d": {"electrons_per_atom": 7.9, "centre_eV": -2.07, "lower_mark_eV": -3.7, "upper_mark_eV": -0.8}, "Si 3p": {"electrons_per_atom": 3.0, "centre_eV": -3.03, "lower_mark_eV": -4.8, "upper_mark_eV": -1.0}}, "states_at_the_fermi_level_per_eV_per_atom": 0.69, "mean_states_per_eV_per_atom_in_ranges_from_the_fermi_level": {"−1.5 to 0 eV": 0.98, "−0.3 to 0 eV": 0.84, "0 to 0.3 eV": 0.51, "0 to 1.5 eV": 0.66}, "shares_at_the_fermi_level_percent": {"Gd 5d": 42, "Fe 3d": 25, "Si 3p": 11, "Co 3d": 11, "Gd 4f": 2, "the rest": 9}, "states_at_the_fermi_level_per_eV_per_atom_of_its_element": {"Gd 5d": 0.86, "Gd 4f": 0.034, "Fe 3d": 1.04, "Co 3d": 0.46, "Si 3p": 0.23}}, "structure": {"cell": {"a": 4.029, "c": 6.643}, "sites": [["Gd", "2g", 0, 0.5, 0.3215], ["Fe", "1a", 0, 0, 0], ["Co", "1b", 0.5, 0.5, 0], ["Si", "2g", 0, 0.5, 0.8198]], "relaxed_in": "r²SCAN", "starting_structure": "a calculated one from the Open Quantum Materials Database"}, "ground_state": {"method": "r²SCAN", "program": "our DFT code", "energy_above_hull_meV_per_atom": 59, "magnetic_order": "ferrimagnetic"}, "notes_on_the_results": {"notes": ["Within 1.5 eV of the Fermi level the density of states, per eV and atom and averaged over about 0.1 eV, is highest (1.41) at −1.15 eV. It stays above half of that from −2.03 to −0.03 eV, which reaches beyond those 1.5 eV. Within 1.5 eV of the Fermi level it is lowest (0.40) at +0.30 eV."]}, "run_times": {"this_property": ["Our DFT code, r²SCAN single point with density of states (6 atoms, 486 k-points, 2,560-point k-mesh for the density of states, spin-polarised): 32 s on 16 vCPUs (AMD EPYC)."]}}